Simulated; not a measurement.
{"formula": "Ba8Ag2Ge", "space_group": "Cm", "property": "magnetic ground state among collinear orders", "method": {"name": "r²SCAN", "program": "dft", "known_error": "On metals with no moment on V to Ni or in an f shell in our tests, it told rightly whether a magnet has a net moment or is an antiferromagnet in 4 of 7, gave moments to 7 of 18 that have no magnetic order, and made weak magnets' moments several times too large. Its competing phases and elements may have used any of our builds. Put on one zero, their energies agreed within 0.13 meV per atom in nine of ten, but about one magnetic run in fifty ended in another state."}, "notes": ["The moments are spins alone, and a site's is that within a sphere whose radius is about 0.4 of its atom's shortest bond.", "A label such as Ba2 counts that element's sites, in the structure's order.", "The polarisation is averaged over about 0.1 eV.", "r²SCAN can give a metal moments that are too large, or that the real one lacks, and can choose the wrong order."], "caution": "Some of these results are doubtful; see the notes after them.", "structure": {"cell": {"a": 10.02, "b": 14.63, "c": 7.839, "beta": 109.59}, "sites": [["Ba", "2a", 0, 0, 0], ["Ba", "2a", 0.305, 0, 0.613], ["Ba", "4b", 0.1436, 0.309, 0.7898], ["Ba", "4b", 0.3594, 0.369, 0.3922], ["Ba", "4b", 0.4432, 0.1342, 0.167], ["Ag", "4b", 0.1597, 0.1798, 0.3097], ["Ge", "2a", 0.6609, 0, 0.0361]], "relaxed_in": "r²SCAN", "starting_structure": "a calculated one from the Alexandria database"}, "values": {"magnetic_order": "ferromagnetic", "kind_of_order_is_decided_in_this_method": false, "net_moment_μB_per_formula_unit": 1.47, "magnetisation_T": 0.032, "site_moments_μB": {"Ba2": 0.09, "Ba5": 0.05, "Ge": 0.03}, "spin_polarisation_at_fermi_level_percent": 10, "list_of_orders": [{"order": "parallel spins", "energy_meV_per_magnetic_atom": 0}, {"order": "no moments", "energy_meV_per_magnetic_atom": 63}]}, "ground_state": {"method": "r²SCAN", "program": "dft", "energy_above_hull_meV_per_atom": 78}, "notes_on_the_results": {"notes": ["By their coarse meshes of k-points, the list's energies can be several meV off.", "The magnetic order is undecided, since a rougher run with opposed spins, which are slight within the atomic spheres, ended near or below parallel spins and wasn't followed up. The values are for the lowest of the other states.", "No state is clearly lower than this one, of those found from seven collinear starts. The list's distances and energies, per magnetic atom, are from rougher runs with fewer k-points, on the structure relaxed from parallel spins. With the two compared states relaxed and with the full k-points, the best other state lies 58 meV per magnetic atom higher. Most of the moment lies outside the spheres of the atoms that count as magnetic, so these energies aren't couplings between those atoms' spins. One rougher run, whose opposed spins are slight within the atomic spheres, ended 1.7 meV per magnetic atom above parallel spins, and isn't counted among the other states. So parallel spins may lead by less or not at all. The atoms that count as magnetic here are 3/8 of the Ba."]}}